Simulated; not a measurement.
{"formula": "NaTaSeS", "space_group": "P6_3mc", "property": "effective masses", "method": {"name": "r²SCAN without spin–orbit coupling or phonons, as the bare bands' conductivity masses, averaged over each edge's carriers at 300 K", "program": "The DFT code and BoltzTraP2 26.3.1", "known_error": "In our tests against HSE06 with spin–orbit coupling, r²SCAN's mean masses were 8% off for the electrons of 12 semiconductors and 13% off for the holes of nine, which were mostly too light."}, "notes": ["A carrier's mass is the harmonic mean over directions.", "The distance to the next band is the least at one k-point, among the states within 0.1 eV of the edge.", "Spin–orbit coupling on its heavy atoms can change the masses markedly.", "Coordinates of k are in the reciprocal axes of the conventional cell."], "structure": {"cell": {"a": 3.462, "c": 14.554}, "sites": [["Na", "2a", 0, 0, 0], ["Ta", "2a", 0, 0, 0.2389], ["Se", "2b", "1/3", "2/3", 0.3538], ["S", "2b", "1/3", "2/3", 0.1342]], "relaxed_in": "r²SCAN", "starting_structure": "a calculated one from the Open Quantum Materials Database"}, "values": {"electron_mass_mₑ": 0.54, "electron_masses_by_direction_mₑ": {"in the ab plane": 0.71, "along c": 0.37}, "electron_density_of_states_mass_mₑ": 1.9, "effective_density_of_conduction_states_at_300_K_per_cm3": 6.4e+19, "conduction_bottom_at": "near k = (0.16, 0.15, 0)", "distance_to_the_next_conduction_band_eV": 0.69, "hole_mass_mₑ": 0.66, "hole_masses_by_direction_mₑ": {"in the ab plane": 0.83, "along c": 0.47}, "hole_density_of_states_mass_mₑ": 0.68, "effective_density_of_valence_states_at_300_K_per_cm3": 1.4e+19, "valence_top_at": "Γ", "distance_to_the_next_valence_band_eV": 0.66}, "ground_state": {"method": "r²SCAN", "program": "dft", "energy_above_hull_meV_per_atom": 8, "magnetic_order": "none"}, "notes_on_the_results": {"notes": ["The remaining notes are on the crystal's structure and ground state.", "At its size, the gap in r²SCAN is typically 20 to 40% too narrow, by our tests, and can be under half the real one."]}, "run_times": {"this_property": ["r²SCAN single point with band energies, 4 runs (8 atoms, 243 k-points): from 10 s (bands at 38 k-points) to 39 s (bands at 155 k-points) on 4 vCPUs (Intel Xeon), summing to 87 s.", "r²SCAN single point with band energies, 3 runs (8 atoms, 243 k-points): from 9 s to 25 s (both of those: bands at 320 k-points) on 16 vCPUs, summing to 52 s.", "BoltzTraP2, band interpolation and Boltzmann transport (8 atoms, 4 bands, 467 irreducible k-points): 32 s on 4 vCPUs (AMD EPYC).", "Together these used 22 vCPU-minutes."]}}